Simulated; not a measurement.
{"formula": "Ca3Rh2Sn7", "space_group": "Cmmm", "property": "plasma frequency and Fermi velocity", "method": {"name": "r²SCAN", "program": "The DFT code and BoltzTraP2 26.3.1", "known_error": "In our tests on 28 metals, its plasma frequencies missed the measured ones by 13% in the median and were mostly too high, most of all in the magnets Fe and FeSn, at 1.7 and 2.6 times the measured."}, "notes": ["BoltzTraP2 interpolated the bands from 11166 irreducible k-points. The sums over the Fermi surface are at 300 K, without spin–orbit coupling. The plasma frequency is Drude's, unscreened. All electrons are taken to have one mean free path λ, which isn't calculated. Correlations that make electrons heavier are left out."], "structure": {"cell": {"a": 4.618, "b": 27.954, "c": 4.67}, "sites": [["Ca", "2a", 0, 0, 0], ["Ca", "4j", 0, 0.3191, 0.5], ["Rh", "4i", 0, 0.128, 0], ["Sn", "2c", 0.5, 0, 0.5], ["Sn", "4i", 0, 0.2195, 0], ["Sn", "4i", 0, 0.4148, 0], ["Sn", "4j", 0, 0.0854, 0.5]], "relaxed_in": "r²SCAN", "starting_structure": "a calculated one from the Alexandria database"}, "values": {"plasma_frequency_eV": 4.01, "rms_fermi_velocity_1e5_m_per_s": 5.69, "resistivity_times_mean_free_path_1e-16_ohm_m2": 18.4, "lowest_plasma_frequency_eV": 2.56, "highest_plasma_frequency_eV": 4.58, "resistivity_times_mean_free_path_along_best_axis_1e-16_ohm_m2": 14.3, "resistivity_times_mean_free_path_along_worst_axis_1e-16_ohm_m2": 42.4}, "ground_state": {"method": "r²SCAN", "program": "dft", "energy_above_hull_meV_per_atom": 64, "magnetic_order": "none"}, "notes_on_the_results": {"notes": ["The plasma frequency is 4.58 eV along c, 4.54 along a and 2.56 along b, with a root mean square of 4.01. On their own k-mesh, these sums have 0.48 states per eV and atom at the Fermi level.", "The resistivity times λ is 14.3 × 10⁻¹⁶ Ω m² along c, 14.3 along a and 42.4 along b, with a harmonic mean of 18.4.", "The remaining notes are on the crystal's structure and ground state.", "The crystal's relaxation began in space group P2/m with 12 atoms in the primitive cell, and ended within 0.03 Å of the higher symmetry of space group Cmmm."]}, "run_times": {"this_property": ["r²SCAN single point with band energies, 19 runs (12 atoms, 168 k-points): from 16 s (bands at 80 k-points) to 2.5 min (bands at 1,399 k-points) on 16 vCPUs, summing to 17 min.", "BoltzTraP2, band interpolation and Boltzmann transport, 4 runs (12 atoms, 6 bands): from 5 s (80 irreducible k-points) to 31 s (1,473 irreducible k-points) on 4 vCPUs (Intel Xeon), summing to 49 s.", "BoltzTraP2, band interpolation and Boltzmann transport, 2 runs (12 atoms, 6 bands): 40 s (4,199 irreducible k-points) and 5.8 min (11,166 irreducible k-points) on 32 vCPUs.", "Together these used 7.9 vCPU-hours."]}}